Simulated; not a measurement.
{"formula": "ScF3", "space_group": "Pm-3m", "property": "spin–orbit splittings at the band edges", "method": {"name": "r²SCAN with spin–orbit coupling", "program": "dft", "known_error": "In our tests on 11 semiconductors with no atom heavier than tellurium, r²SCAN's split-off energies were typically 5% under the measured ones (in Carrier and Wei, arXiv:cond-mat/0403409), while its gaps are usually too narrow, and its spin splittings have had only one test against measurement (Sakano et al., arXiv:1205.3005)."}, "notes": ["The bands, and so the gap, were made self-consistent with spin–orbit coupling, with no atom moved.", "The crystal has an inversion, which with time reversal keeps every level twofold, so no band's spins are split.", "The remaining notes are on the crystal's structure and ground state.", "The gap of a halide in r²SCAN is typically 25 to 35% too narrow, by our tests."], "values": {"r²SCAN_gap_without_the_coupling_eV": 6.98, "r²SCAN_gap_with_the_coupling_eV": 6.96, "valence_top_at": "R", "conduction_bottom_at": "Γ", "valence_split_off_energy_eV": 0.032, "valence_spin_splitting_meV": 0, "valence_spin_splitting_coefficient_α_eV_Å": 0, "conduction_split_off_energy_eV": 0.022, "conduction_spin_splitting_meV": 0, "conduction_spin_splitting_coefficient_α_eV_Å": 0}, "structure": {"cell": {"a": 4.03}, "sites": [["Sc", "1a", 0, 0, 0], ["F", "3d", 0.5, 0, 0]], "relaxed_in": "r²SCAN", "starting_structure": "a measured one from the Crystallography Open Database"}, "ground_state": {"method": "r²SCAN", "program": "dft", "energy_above_hull_meV_per_atom": 0, "magnetic_order": "none"}, "notes_on_the_results": {"notes": ["Without the coupling, the valence edge at R is a threefold level. With it, the edge there is fourfold, counting spins, and a twofold level lies 32 meV lower, which is the split-off energy.", "Without the coupling, the conduction edge at Γ is a threefold level. With it, the edge there is fourfold, counting spins, and a twofold level lies 22 meV higher, which is the split-off energy."]}, "run_times": {"this_property": ["r²SCAN+SOC single point with band energies (4 atoms, 128 k-points, with a search for the band edges): 7 s on 4 vCPUs (AMD EPYC)."]}}